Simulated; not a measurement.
{"formula": "RhIrPd", "space_group": "P-3m1", "property": "Mössbauer parameters", "of": {"nucleus": "193Ir"}, "method": {"name": "r²SCAN", "program": "dft", "known_error": "These runs use's own PAW data, which differ from the ground state's."}, "notes": ["Spin–orbit coupling is left out, which can move the gradients at and beside Ir. In our tests it moved some heavy elements' by next to nothing, and Bi's in Bi₂Se₃ by over half.", "The line was fitted to shifts from −2.26 to +0.26 mm/s, so one outside that range may be further off."], "structure": {"cell": {"a": 2.719, "c": 13.355}, "sites": [["Rh", "2c", 0, 0, 0.2448], ["Ir", "2d", "1/3", "2/3", 0.0823], ["Pd", "2d", "1/3", "2/3", 0.5864]], "relaxed_in": "r²SCAN", "starting_structure": "a calculated one from the Alexandria database"}, "values": {"sites": {"Ir": {"isomer_shift_mm_per_s": 0.27, "quadrupole_splitting_mm_per_s": 0.22, "Vzz_1e21_V_per_m2": 1.45, "asymmetry": 0, "Vzz_axis": "along c"}}}, "ground_state": {"method": "r²SCAN", "program": "dft", "energy_above_hull_meV_per_atom": 29, "magnetic_order": "none"}, "notes_on_the_results": {"notes": ["The parameters are for atoms at rest. Velocities are for the γ ray of 73 keV. The splitting has the sign of eQVzz, for the ground level's tabulated quadrupole moment Q of +751 mb (Stone, IAEA, INDC(NDS)-0833, 2021).", "At Ir, a coarser mesh of k-points changes the quadrupole splitting by 0.05 mm/s.", "By Löwdin's projections in the DFT code, Ir's d orbitals hold 7.82 electrons, and dxy + dx²−y² − (dxz + dyz)/2 − dz² is +0.02, with z along the axis of Vzz. These counts move charge from anions to cations, so they compare only between sites with like neighbours, and to about 0.03 electron. A positive imbalance makes Vzz more positive, but uneven p orbitals, which aren't counted, often outweigh it.", "The isomer shift is against Ir metal, from the density at the nucleus by a straight line that is fitted to the measured shifts of 7 sites. So few sites make the known error itself unsure, and five of them are complex ions, which we calculated in salts of our own choice."]}, "run_times": {"this_property": ["r²SCAN single point with electric field gradients (6 atoms, 4,500 k-points): 26 s on 4 vCPUs (AMD EPYC).", "r²SCAN single point with electric field gradients on a coarser k-mesh as a check (6 atoms, 2,304 k-points): 32 s on 4 vCPUs (Intel Xeon).", "r²SCAN single point (6 atoms, 972 k-points): 16 s on 4 vCPUs (AMD EPYC).", "Together these used 4.9 vCPU-minutes."]}}